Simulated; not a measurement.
{"formula": "Hg2PaBr4", "space_group": "C2/m", "property": "band gap", "method": {"name": "HSE06, without phonons or spin–orbit coupling", "program": "dft", "known_error": "We have no test on such magnets, and in our tests on four magnetic dioxides of actinides HSE06 missed the measured gap by 0.3 eV on average."}, "notes": ["Whether the gap is direct is judged in the zone of the magnetic cell, which is twice as large as the crystal's primitive cell and folds its bands.", "Spin–orbit coupling, which is left out, splits a partly filled f shell, and may change this gap markedly.", "The remaining notes are on the crystal's structure and ground state.", "Few compounds of Pa have been made, so a missing competing phase is likelier than usual.", "A partly filled 5f shell has several states in r²SCAN, and a calculation can end in one that is up to 0.1 eV per atom above the lowest, with another gap and another ranking of the magnetic orders.", "r²SCAN puts the filled 5f levels of protactinium too high and the empty ones too low, so the real gap may be much wider than r²SCAN's, as it was by 1.5 to 2 eV in our tests of three dioxides.", "r²SCAN+rVV10 can choose the wrong magnetic order, or give one to a crystal that really has none."], "caution": "The crystal's structure or ground state is in some doubt; see the notes after the results.", "structure": {"cell": {"a": 18.604, "b": 4.351, "c": 6.142, "beta": 99}, "sites": [["Hg", "4i", 0.2402, 0, 0.2962], ["Pa", "2a", 0, 0, 0], ["Br", "4i", 0.1069, 0, 0.7499], ["Br", "4i", 0.4293, 0, 0.7425]], "relaxed_in": "r²SCAN+rVV10", "starting_structure": "a calculated one from the Alexandria database"}, "values": {"band_gap_eV": 1.38, "gap_type": "direct", "least_direct_gap_eV": 1.38, "band_gap_with_spin_orbit_eV": null}, "ground_state": {"method": "r²SCAN+rVV10", "program": "dft", "energy_above_hull_meV_per_atom": 135, "band_gap_eV": 0.71, "band_gap_with_spin_orbit_eV": 0.65, "magnetic_order": "antiferromagnetic"}, "notes_on_the_results": {"notes": ["HSE06 with spin–orbit coupling isn't set up here for magnets. The change that the coupling makes in r²SCAN+rVV10 would leave a gap of 1.32 eV, but what it does to this partly filled shell there needn't hold in HSE06.", "The remaining notes are on the crystal's structure and ground state.", "The ground state's moments on protactinium are the spins alone, without the orbital moments that spin–orbit coupling brings. The real moments on protactinium, and their order, may be quite different, or they may vanish."]}, "run_times": {"this_property": ["HSE06 single point with band energies, 2 runs (14 atoms, 18 k-points, bands at 6 k-points, spin-polarised): 14 to 15 min each on 16 vCPUs (Intel Xeon).", "PBEsol+U single point, 2 runs (14 atoms, 8 k-points, spin-polarised): 12 to 80 s each on 4 vCPUs (Intel Xeon).", "PBEsol+U single point (14 atoms, 8 k-points, spin-polarised): 64 s on 16 vCPUs (Intel Xeon).", "PBEsol+U search for the lowest filling of the orbitals (14 atoms, 8 k-points, spin-polarised, light settings): 4.0 min on 4 vCPUs (Intel Xeon).", "Together these used 8.6 vCPU-hours."]}}